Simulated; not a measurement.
{"formula": "BaMn2Al9", "space_group": "P6/mmm", "property": "orbital make-up of the electronic states", "method": {"name": "r²SCAN, with Löwdin's projections of the states", "program": "our DFT code", "known_error": "In our tests on 61 crystals, our DFT code and VASP agreed within 0.05 eV on a centre and 1 point on a share nine times in ten, but another choice of orbitals often changes a share by 10 to 60% of itself, and typically moves a centre by 0.1 eV, or by 0.3 for an early metal's d and 0.7 for a metal's p."}, "notes": ["Our DFT code projects the states on free atoms' orbitals, made orthogonal by Löwdin's method, and our own script averages over energy, so counts and shares are approximate.", "A shell's centre is the mean energy of the middle 80% of its filled states, over all its element's atoms, and its marks are the means around their 10% and 90% points. Its count includes its share of the bonds, so a formally empty shell has one too.", "Energies are from the Fermi level, and states are counted down to −12 eV, or −17 for Ba 5p and Al 3p. A shell may have gaps between its marks, so its centre is a mean and needn't be a level. Weight in a distant band can pull a mark far out, and the centre too.", "Densities of states are of both spins, and are converged to about 5%, except beside narrow peaks and in dips. Those at the Fermi level are averaged over about 0.1 eV, so beside a steep edge they take in its tail.", "The rest of the states lies in shells that aren't named, such as most elements' outer s, or in no orbital, as between the atoms. Most metals' empty p shells aren't projected on, so their neighbours' counts and shares take in part of that weight.", "The empty d shell of Ba is projected on for the shares, and not for the counts.", "The d shell of Ba is wide enough to take in part of the neighbours' states, so its weight at the Fermi level can be too high.", "These states are calculated without spin–orbit coupling, which would split Ba 5p.", "The remaining notes are on the crystal's structure and ground state.", "r²SCAN can give a metal moments that are too large, or that the real one lacks, and can choose the wrong order."], "structure": {"cell": {"a": 8.122, "c": 3.941}, "sites": [["Ba", "1a", 0, 0, 0], ["Mn", "2c", "1/3", "2/3", 0], ["Al", "3f", 0.5, 0, 0], ["Al", "6m", 0.216, 0.432, 0.5]], "relaxed_in": "r²SCAN", "starting_structure": "a calculated one from the Alexandria database"}, "values": {"filled_shells": {"Ba 5p": {"electrons_per_atom": 5.9, "centre_eV": -13.84, "lower_mark_eV": -14.1, "upper_mark_eV": -13.1}, "Mn 3d": {"electrons_per_atom": 6.1, "centre_eV": -2.01, "lower_mark_eV": -3.8, "upper_mark_eV": -0.6}, "Al 3p": {"electrons_per_atom": 2.2, "centre_eV": -3.28, "lower_mark_eV": -7.6, "upper_mark_eV": -0.7}}, "states_at_the_fermi_level_per_eV_per_atom": 0.26, "mean_states_per_eV_per_atom_in_ranges_from_the_fermi_level": {"−1.5 to 0 eV": 0.57, "−0.3 to 0 eV": 0.28, "0 to 0.3 eV": 0.27, "0 to 1.5 eV": 0.38}, "shares_at_the_fermi_level_percent": {"Al 3p": 49, "Mn 3d": 32, "Ba 5d": 6, "the rest": 13}, "states_at_the_fermi_level_per_eV_per_atom_of_its_element": {"Ba 5d": 0.19, "Mn 3d": 0.5, "Al 3p": 0.17}}, "ground_state": {"method": "r²SCAN", "program": "our DFT code", "energy_above_hull_meV_per_atom": 38, "magnetic_order": "ferromagnetic"}, "notes_on_the_results": {"notes": ["Within 1.5 eV of the Fermi level the density of states, per eV and atom and averaged over about 0.1 eV, is highest (0.73) at −0.60 eV. Within 1.5 eV of the Fermi level it is lowest (0.26) at the Fermi level."]}, "run_times": {"this_property": ["Our DFT code, r²SCAN single point with density of states, 2 runs (12 atoms, 225 k-points, 1,700-point k-mesh for the density of states, spin-polarised): 28 to 34 s each on 16 vCPUs (AMD EPYC).", "Of these, the runs added for the analysis of the shells (methods run: r²SCAN) used 9.1 vCPU-minutes.", "Of these, the runs added for the analysis of the Fermi level (methods run: r²SCAN) used 7.5 vCPU-minutes.", "A calculation may also rest on runs that weren't added for it."]}}